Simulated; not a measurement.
{"formula": "C8H6ClNO3", "space_group": "P4_3", "property": "band gap", "method": {"name": "HSE06, without phonons or spin–orbit coupling, but for the values that name the coupling", "program": "dft", "known_error": "In our tests on crystals of molecules or rare-gas atoms, HSE06's gap was 2 to 4.6 eV narrower than our G₀W₀'s and 3.8 narrower than one measured band gap, though 0.3 above one edge of absorption."}, "notes": ["HSE06's band edges were sought on its k-mesh, at points where the ground state's bands lie at or near their edges, and where its own levels pointed to a narrower gap. So a place that symmetry doesn't fix is usually taken from those bands, and is only rough.", "Coordinates of k are in the reciprocal axes of the conventional cell."], "values": {"band_gap_eV": 5.16, "gap_type": "indirect", "valence_top_at": "Γ", "conduction_bottom_at": "M", "least_direct_gap_eV": 5.33, "least_direct_gap_at": "near k = (0.4, 0.4, 0)", "band_gap_with_spin_orbit_eV": 5.16}, "structure": {"cell": {"a": 8.005, "c": 12.674}, "sites": [["C", "4a", 0.0039, 0.2352, 0], ["C", "4a", 0.0301, 0.4134, 0.0146], ["C", "4a", 0.0444, 0.462, 0.1322], ["C", "4a", 0.0824, 0.2672, 0.5836], ["C", "4a", 0.0951, 0.4134, 0.6567], ["C", "4a", 0.0975, 0.3083, 0.4824], ["C", "4a", 0.124, 0.4927, 0.464], ["C", "4a", 0.2717, 0.5433, 0.5347], ["H", "4a", 0.0325, 0.352, 0.1825], ["H", "4a", 0.0562, 0.1432, 0.6128], ["H", "4a", 0.0992, 0.3825, 0.74], ["H", "4a", 0.0898, 0.2241, 0.4157], ["H", "4a", 0.166, 0.5176, 0.1473], ["H", "4a", 0.247, 0.5031, 0.3319], ["O", "4a", 0.1418, 0.5459, 0.3614], ["O", "4a", 0.2533, 0.5026, 0.6355], ["O", "4a", 0.3945, 0.6152, 0.5023], ["N", "4a", 0.0272, 0.9044, 0.4891], ["Cl", "4a", 0.2175, 0.4677, 0.9427]], "relaxed_in": "r²SCAN+rVV10", "starting_structure": "a measured one from the Crystallography Open Database"}, "ground_state": {"method": "r²SCAN+rVV10", "program": "dft", "energy_above_hull_meV_per_atom": 373, "band_gap_eV": 4.03, "magnetic_order": "none"}, "notes_on_the_results": {"notes": ["Spin–orbit coupling doesn't change the gap in r²SCAN on this structure, and so is taken not to change HSE06's.", "The remaining notes are on the crystal's structure and ground state.", "Its volume ends 6% smaller than in the measured structure from which it began. The calculation leaves out thermal and zero-point expansion."]}, "run_times": {"this_property": ["HSE06 single point with band energies (76 atoms, 8 k-points, bands at 4 k-points): 57 s on 32 vCPUs (Intel Xeon).", "r²SCAN single point, 2 runs (76 atoms): 13 s (18 k-points) and 39 s (75 k-points) on 16 vCPUs (Intel Xeon).", "r²SCAN single point with band energies, 2 runs (76 atoms, 18 k-points): 20 s (bands at 17 k-points) and 39 s (bands at 30 k-points) on 16 vCPUs (Intel Xeon).", "r²SCAN+SOC single point with band energies (76 atoms, 18 k-points, with a search for the band edges over many further k-points): 4.3 min on 16 vCPUs (Intel Xeon).", "Together these used 2.1 vCPU-hours.", "Of these, the runs added for a study of the band edges with spin–orbit coupling (methods run: r²SCAN, r²SCAN+SOC) used 98 vCPU-minutes.", "A calculation may also rest on runs that weren't added for it."]}}